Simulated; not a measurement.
{"formula": "AlTi4N3", "space_group": "P6_3/mmc", "property": "the optical frequencies, with the atoms that move in each", "method": {"name": "lattice dynamics at Γ, starting from the crystal as relaxed in r²SCAN+D3", "program": "our DFT code", "run_in": "r²SCAN+D3", "as_run": ["Our DFT code calculated the vibrations at Γ by perturbation theory in r²SCAN+D3, for the relaxed crystal."], "in_general": "The harmonic frequencies at the zone centre of the primitive cell are calculated in the ground state's own method and magnetic order, for a metal or an insulator. They leave out the longitudinal shift, anharmonicity and the rest of the zone, so they can't show that a crystal is stable. Against 15 or more crystals' measurements, r²SCAN's and HSE06's highest frequency was typically 2 or 3% off, more if soft. Our DFT code gives the force constants, or VASP the forces on displaced atoms, from which our own scripts take them. The scripts impose the crystal's symmetry and the acoustic sum rule, and find the modes."}, "notes": ["Our DFT code calculated the vibrations at Γ by perturbation theory in r²SCAN+D3, for the relaxed crystal."], "structure": {"cell": {"a": 2.966, "c": 23.285}, "sites": [["Al", "2c", "1/3", "2/3", 0.25], ["Ti", "4e", 0, 0, 0.1547], ["Ti", "4f", "1/3", "2/3", 0.054], ["N", "2a", 0, 0, 0], ["N", "4f", "1/3", "2/3", 0.6054]], "relaxed_in": "r²SCAN+D3", "starting_structure": "a measured one from the Crystallography Open Database"}, "values": {"lowest_optical_vibration_at_Γ_in_cm⁻¹": 72, "highest_vibration_at_Γ_without_the_longitudinal_shift_in_cm⁻¹": 626}, "notes_on_the_results": {"notes": ["Optical vibrations at Γ in cm⁻¹, each with the element that has the largest share of its kinetic energy: 72 (×2, 81% Ti), 101 (×2, 63% Ti), 109 (81% Ti), 147 (×2, 88% Ti), 160 (66% Ti), 166 (×2, 62% Al), 192 (×2, 61% Al), 217 (×2, 97% Ti), 224 (×2, 70% Ti), 232 (88% Ti), 239 (×2, 100% Ti), 240 (×2, 90% Ti), 287 (48% Ti), 349 (59% Al), 355 (96% Ti), 393 (56% Ti), 412 (100% Ti), 422 (84% Ti), 512 (×2, 89% N), 512 (×2, 89% N), 572 (82% N), 573 (83% N), 584 (88% N), 587 (88% N), 592 (×2, 89% N), 594 (×2, 89% N), 603 (×2, 88% N), 605 (×2, 88% N), 617 (95% N), 626 (94% N).", "Each element's frequency in cm⁻¹, if one of its atoms moved in every primitive cell, all in step, with the other atoms held, as a root mean square over sites and directions: Al 237, Ti 278 and N 547. That leaves out the forces between an atom and its own copies, the nearest 3.0 Å away, so an atom that moved alone could be far faster. The root mean square of all the frequencies at Γ, with the three acoustic ones as zero, is 397 cm⁻¹."]}, "run_times": {"this_calculation": ["Our DFT code, r²SCAN+D3 DFPT Γ-point phonons with their ground state (16 atoms, 867 k-points): 17 min on 16 vCPUs (Intel Xeon)."]}}